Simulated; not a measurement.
{"series": "Decomposition of MOCl2 in the gas", "what_changes": "the metal M", "about": "These values are gathered from the members' own records, and the series may have further members that aren't given here. A pair of members is compared in the methods that have both. The methods disagree on it if two put it in opposite orders, each by more than any stated margin, and it's otherwise too close to tell if one is within that margin. Signs are counted likewise. A percentage is null where the mean size is within the margin. Agreement between methods doesn't show that they're right.", "quantities": [{"quantity": "log10 of the forward rate per second of the first step of decomposition, or of a ceiling on it, at 300 °C", "methods_and_checks": ["Single points in Gaussian bases in the DFT code, on PBE0-D3(BJ) structures, for the single steps that a search with the learned potential OrbMol-v2 found likeliest. Saddles have transition-state theory's rates, and bonds that break without one a ceiling, from rejoining at every collision. The rates are for 10 Pa of the vapour in 100 Pa of N2, and are forward ones alone, so less is lost where the products rejoin. Surfaces, chains and routes of several steps aren't counted, and can be far faster. Against 5 measured rates of silanes' and aluminium alkyls' eliminations at high pressure, the rates were off by a mean factor of 18.1 in ωB97M-V, 19.8 in PBE0-D3(BJ) and 86.0 in r²SCAN-D4. As free-energy barriers, in ωB97M-V, 8 differences between them of over 0.2 eV (0.68 on average) were 29% off, and 100% had the right sign. So ωB97M-V missed our pass mark (tenfold, with differences under 50% off and 85% right in sign). No transition metal's rate was checked, nor the slowing at low pressure."], "members": [{"member": "MoOCl2", "note": "In ωB97M-V at 300 °C the fastest is MoOCl2 → MoOCl + Cl, which has only a ceiling. It's for single molecules, with no oligomer counted.", "ωB97M-V": -25.4, "PBE0-D3(BJ)": -25.2, "r²SCAN-D4": -25.8, "ωB97M(2)": -25.3, "CCSD(T)": -24.4}, {"member": "WOCl2", "note": "In ωB97M-V at 300 °C the fastest is WOCl2 → WOCl + Cl, which has only a ceiling. It's for single molecules, with no oligomer counted. Its own record has doubts.", "ωB97M-V": -27.3, "PBE0-D3(BJ)": -27.1, "r²SCAN-D4": -27.8, "ωB97M(2)": -27.1, "CCSD(T)": -26.4}], "agreement": {"margin": 0.5, "all methods": {"on_each_member's_sign": {"agree": 2, "disagree": 0}, "on_each_pair's_order": {"agree": 1, "disagree": 0}}, "PBE0-D3(BJ) against ωB97M-V": {"on_each_member's_sign": {"agree": 2, "disagree": 0}, "on_each_pair's_order": {"agree": 1, "disagree": 0}, "mean_difference": 0.2, "mean_absolute_difference_as_percent_of_the_mean_size": 0.8, "mean_absolute_difference_in_changes_between_members_as_percent_of_their_mean_size": 0.0}, "r²SCAN-D4 against ωB97M-V": {"on_each_member's_sign": {"agree": 2, "disagree": 0}, "on_each_pair's_order": {"agree": 1, "disagree": 0}, "mean_difference": -0.45, "mean_absolute_difference_as_percent_of_the_mean_size": 1.7, "mean_absolute_difference_in_changes_between_members_as_percent_of_their_mean_size": 5.3}, "ωB97M(2) against ωB97M-V": {"on_each_member's_sign": {"agree": 2, "disagree": 0}, "on_each_pair's_order": {"agree": 1, "disagree": 0}, "mean_difference": 0.15, "mean_absolute_difference_as_percent_of_the_mean_size": 0.6, "mean_absolute_difference_in_changes_between_members_as_percent_of_their_mean_size": 5.3}, "CCSD(T) against ωB97M-V": {"on_each_member's_sign": {"agree": 2, "disagree": 0}, "on_each_pair's_order": {"agree": 1, "disagree": 0}, "mean_difference": 0.95, "mean_absolute_difference_as_percent_of_the_mean_size": 3.6, "mean_absolute_difference_in_changes_between_members_as_percent_of_their_mean_size": 5.3}}}]}